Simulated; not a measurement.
{"formula": "La2AuO4", "space_group": "Cmce", "property": "Bader charges", "method": {"name": "r²SCAN, with Bader's analysis of the density", "program": "our DFT code", "known_error": "In our tests on over 100 crystals, our DFT code's and VASP's mean charges of an element differed by 0.01 e in the median, and by about 0.3 e at most, in perchlorates, where our DFT code's match a calculation with all the electrons."}, "notes": ["Sites are numbered by element in the order of the structure's list, and are given only where an element's atoms differ by 0.05 e or more.", "A Bader charge is not an oxidation state: in a salt it's usually smaller, and in an alloy it also counts how the atoms share the space.", "Our own script averages the atoms' charges, and gives any maximum of the density on a bond between two like atoms of a non-metal or metalloid to those atoms.", "Electrons between the atoms, as in an electride, count as an atom's unless the density has a maximum there.", "The values leave out spin–orbit coupling."], "structure": {"cell": {"a": 12.644, "b": 5.9, "c": 5.897}, "sites": [["La", "8d", 0.3454, 0, 0], ["Au", "4a", 0, 0, 0], ["O", "8e", 0.25, 0.2412, 0.25], ["O", "8f", 0, 0.203, 0.7032]], "relaxed_in": "r²SCAN", "starting_structure": "a calculated one from the Alexandria database"}, "values": {"mean_charges_e": {"La": 2.12, "Au": 0.71, "O": -1.24}, "charges_of_unlike_sites_e": {"O1": -1.36, "O2": -1.11}, "mean_basin_volumes_Å3": {"La": 18.4, "Au": 20.4, "O": 13.2}}, "ground_state": {"method": "r²SCAN", "program": "our DFT code", "energy_above_hull_meV_per_atom": 81, "magnetic_order": "none"}, "run_times": {"this_property": ["Our DFT code, r²SCAN single point with Bader charges (14 atoms, 420 k-points): 15 s on 16 vCPUs (AMD EPYC)."]}}